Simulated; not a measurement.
{"formula": "SnVSe2", "space_group": "P-6m2", "property": "plasma frequency and Fermi velocity", "method": {"name": "r²SCAN", "program": "The DFT code and BoltzTraP2 26.3.1", "known_error": "In our tests on 28 metals, its plasma frequencies missed the measured ones by 13% in the median and were mostly too high, most of all in the magnets Fe and FeSn, at 1.7 and 2.6 times the measured."}, "notes": ["BoltzTraP2 interpolated the bands from 9408 irreducible k-points. The sums over the Fermi surface are at 300 K, without spin–orbit coupling, averaged over magnetic domains. The plasma frequency is Drude's, unscreened. All electrons are taken to have one mean free path λ, which isn't calculated. Correlations that make electrons heavier are left out.", "These are the figures of the magnetic order that is given, and can change much with that order.", "The remaining notes are on the crystal's structure and ground state.", "Without a U, r²SCAN can turn an insulating sulfide or selenide with moments into a metal, as r²SCAN did GaV₄S₈ in our tests, though most such metals had no gap in HSE06 either.", "r²SCAN can give a metal moments that are too large, or that the real one lacks, and can choose the wrong order."], "caution": "Some of these results are doubtful; see the notes after them.", "structure": {"cell": {"a": 3.409, "c": 8.969}, "sites": [["Sn", "1a", 0, 0, 0], ["V", "1d", "1/3", "2/3", 0.5], ["Se", "2g", 0, 0, 0.3284]], "relaxed_in": "r²SCAN", "starting_structure": "a calculated one from the Alexandria database"}, "values": {"plasma_frequency_eV": 3.87, "rms_fermi_velocity_1e5_m_per_s": 6.01, "resistivity_times_mean_free_path_1e-16_ohm_m2": 25.1, "lowest_plasma_frequency_eV": 1.96, "highest_plasma_frequency_eV": 4.54, "resistivity_times_mean_free_path_along_best_axis_1e-16_ohm_m2": 20.6, "resistivity_times_mean_free_path_along_worst_axis_1e-16_ohm_m2": 44.5}, "ground_state": {"method": "r²SCAN", "program": "dft", "energy_above_hull_meV_per_atom": 134, "magnetic_order": "antiferromagnetic"}, "notes_on_the_results": {"notes": ["The plasma frequency is 4.54 eV in the ab plane and 1.96 along c, with a root mean square of 3.87. On their own k-mesh, these sums have 0.36 states per eV and atom at the Fermi level.", "The resistivity times λ is 20.6 × 10⁻¹⁶ Ω m² in the ab plane and 44.5 along c, with a harmonic mean of 25.1.", "These figures aren't quite converged: between the two densest k-meshes that were used, the lowest, the middle and the highest plasma frequency differ by 0.00, 0.14 and 0.17 eV, and their root mean square by 3%.", "The remaining notes are on the crystal's structure and ground state.", "In its magnetic order, a distortion strains the crystal by up to 0.9% and shifts atoms by up to 0.03 Å, which is averaged out in the structure that is given."]}, "run_times": {"this_property": ["r²SCAN single point with band energies, 24 runs (8 atoms, 1,600 k-points, spin-polarised): from 37 s (bands at 84 k-points) to 86 s (bands at 865 k-points) on 16 vCPUs (AMD EPYC), summing to 28 min.", "BoltzTraP2, band interpolation and Boltzmann transport, 4 runs (8 atoms, 10 bands): from 5 s (84 irreducible k-points) to 15 s (1,320 irreducible k-points) on 4 vCPUs (Intel Xeon), summing to 39 s.", "BoltzTraP2, band interpolation and Boltzmann transport, 2 runs (8 atoms, 8 bands): 86 s (3,460 irreducible k-points) and 8.4 min (9,408 irreducible k-points) on 32 vCPUs.", "Together these used 13 vCPU-hours."]}}